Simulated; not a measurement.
{"formula": "ZnAlSn", "space_group": "P4/nmm", "property": "orbital make-up of the electronic states", "method": {"name": "r²SCAN, with Löwdin's projections of the states", "program": "our DFT code", "known_error": "In our tests on 61 crystals, our DFT code and VASP agreed within 0.05 eV on a centre and 1 point on a share nine times in ten, but another choice of orbitals often changes a share by 10 to 60% of itself, and typically moves a centre by 0.1 eV, or by 0.3 for an early metal's d and 0.7 for a metal's p."}, "notes": ["Our DFT code projects the states on free atoms' orbitals, made orthogonal by Löwdin's method, and our own script averages over energy, so counts and shares are approximate.", "A shell's centre is the mean energy of the middle 80% of its filled states, over all its element's atoms, and its marks are the means around their 10% and 90% points. Its count includes its share of the bonds, so a formally empty shell has one too.", "In our tests against measurement (in arXiv:1505.05245 and arXiv:2007.11150), r²SCAN put the d states of Zn and Cd 1.6 to 3.2 eV too high.", "Energies are from the Fermi level, and states are counted down to −17 eV. A shell may have gaps between its marks, so its centre is a mean and needn't be a level. Weight in a distant band can pull a mark far out, and the centre too.", "Densities of states are of both spins, and are converged to about 5%, except beside narrow peaks and in dips. Those at the Fermi level are averaged over about 0.1 eV, so beside a steep edge they take in its tail.", "The rest of the states lies in shells that aren't named, such as most elements' outer s, or in no orbital, as between the atoms. Most metals' empty p shells aren't projected on, so their neighbours' counts and shares take in part of that weight.", "These states are calculated without spin–orbit coupling, which would split Sn 5p.", "The remaining notes are on the crystal's structure and ground state.", "r²SCAN puts grey tin, the reference for Sn, about 0.1 eV per atom too far below white tin, the metal (against the real difference in Mehl et al., arXiv:2010.07168). So a metal's formation energy can be about 0.1 eV too high for each Sn atom, as our fit to measured intermetallics also finds, with a wide scatter. That changes its energy above the hull only where elemental Sn is a competing phase."], "values": {"filled_shells": {"Zn 3d": {"electrons_per_atom": 9.9, "centre_eV": -8.01, "lower_mark_eV": -8.3, "upper_mark_eV": -7.7}, "Al 3p": {"electrons_per_atom": 2.4, "centre_eV": -4.59, "lower_mark_eV": -9.2, "upper_mark_eV": -1.0}, "Sn 5s": {"electrons_per_atom": 1.7, "centre_eV": -6.76, "lower_mark_eV": -10.1, "upper_mark_eV": -1.9}, "Sn 5p": {"electrons_per_atom": 2.7, "centre_eV": -3.42, "lower_mark_eV": -8.1, "upper_mark_eV": -0.7}}, "states_at_the_fermi_level_per_eV_per_atom": 0.39, "mean_states_per_eV_per_atom_in_ranges_from_the_fermi_level": {"−1.5 to 0 eV": 0.35, "−0.3 to 0 eV": 0.38, "0 to 0.3 eV": 0.38, "0 to 1.5 eV": 0.41}, "shares_at_the_fermi_level_percent": {"Sn 5p": 39, "Al 3p": 21, "Sn 5s": 9, "Zn 3d": 1, "the rest": 29}, "states_at_the_fermi_level_per_eV_per_atom_of_its_element": {"Zn 3d": 0.015, "Al 3p": 0.25, "Sn 5s": 0.1, "Sn 5p": 0.45}}, "structure": {"origin_choice": 2, "cell": {"a": 4.082, "c": 7.002}, "sites": [["Zn", "2c", 0.25, 0.25, 0.2465], ["Al", "2a", 0.75, 0.25, 0], ["Sn", "2c", 0.25, 0.25, 0.6443]], "relaxed_in": "r²SCAN", "starting_structure": "a calculated one from the Alexandria database"}, "ground_state": {"method": "r²SCAN", "program": "our DFT code", "energy_above_hull_meV_per_atom": 139, "magnetic_order": "none"}, "notes_on_the_results": {"notes": ["Within 1.5 eV of the Fermi level the density of states, per eV and atom and averaged over about 0.1 eV, is highest (0.43) at +0.95 eV. Within 1.5 eV of the Fermi level it is lowest (0.30) at −0.45 eV."]}, "run_times": {"this_property": ["Our DFT code, r²SCAN single point with density of states (6 atoms, 405 k-points, 2,560-point k-mesh for the density of states): 24 s on 4 vCPUs (AMD EPYC)."]}}